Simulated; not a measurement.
{"formula": "La5Au2O2", "space_group": "Fmmm", "property": "magnetic moments under pressure", "method": {"name": "r²SCAN+rVV10, from cells of slightly less and more volume with the shape and atoms relaxed, at 0 K", "program": "dft", "known_error": "In our tests of r²SCAN on three strongly magnetic metals, the net moment's fall with pressure was within 12% of the measured one in two of them, but three times too small in YFe₂, and in 29 crystals whose d ln m/d ln V was 1 or more, another meta-GGA found no magnetic order in half, and typically differed by a factor of two in the rest."}, "notes": ["The values leave out spin–orbit coupling."], "caution": "The crystal's structure or ground state is in some doubt; see the notes after the results.", "values": {"log_moment_slope_with_log_volume": -0.65, "hydrostatic_bulk_modulus_GPa": 72.2}, "structure": {"cell": {"a": 9.881, "b": 10.05, "c": 19.034}, "sites": [["La", "8f", 0.25, 0.25, 0.25], ["La", "8h", 0, 0.1831, 0], ["La", "8i", 0, 0, 0.2301], ["La", "16n", 0.2144, 0, 0.395], ["Au", "16m", 0, 0.2321, 0.3515], ["O", "8d", 0.25, 0, 0.25], ["O", "8g", 0.159, 0, 0]], "relaxed_in": "r²SCAN+rVV10", "starting_structure": "a calculated one from the Alexandria database"}, "ground_state": {"method": "r²SCAN+rVV10", "program": "dft", "energy_above_hull_meV_per_atom": 39, "magnetic_order": "ferromagnetic", "kind_of_order_is_decided_in_this_method": false}, "notes_on_the_results": {"notes": ["With 2% less and more volume (steps of 0.02 in ln V), and the shape and atoms relaxed, in the same magnetic order, the pressure changes by +1.50 and −1.38 GPa, which is a bulk modulus of 72.2 GPa. Each 1% of volume changes a by 0.37%, b by 0.42% and c by 0.21%.", "The integral of the spin density's size, which is 0.09 μB per atom, changes by +1.28% when squeezed and by −1.33% when stretched, so d ln m/d ln V is −0.65. The net moment changes by +0.016 and −0.017 μB per formula unit.", "The remaining notes are on the crystal's structure and ground state.", "The magnetic order is undecided, since a rougher run with opposed spins, which are slight within the atomic spheres, ended near or below parallel spins and wasn't followed up. DFT often gives a metal weak moments that the real one lacks, so this one's may not be real."]}, "run_times": {"this_property": ["r²SCAN+rVV10 relaxation in a fixed cell, 6 runs (18 atoms, 192 k-points, spin-polarised): from 3.0 min (3 steps) to 7.1 min (4 steps) on 16 vCPUs (Intel Xeon), summing to 27 min."]}}